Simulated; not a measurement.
{"formula": "LiGaBr3", "space_group": "P2_1/m", "property": "dielectric response", "method": {"name": "r²SCAN perturbation theory for the field, and r²SCAN+rVV10 finite displacements for the vibrations, at 0 K", "program": "dft", "known_error": "In our tests against measurements, in r²SCAN, electronic permittivities of main-group and closed-shell compounds were typically 4% too high (65 crystals), and static ones under 20 were 4% off (85, mostly measured at room temperature)."}, "notes": ["The indices and the reflectance, at normal incidence, hold well below the gap and above the vibrations, and the polarisability is by Clausius and Mossotti's relation. A single permittivity is a mean over directions, and the single index and the reflectance follow from the mean electronic permittivity. The principal indices are listed lowest first, and the birefringence is their spread.", "Tensors have x along a and y in the plane of a and b, and a Born tensor is that of the atom at its site's listed position, with a row for each direction of the field. An element's sites are numbered in the structure's order.", "The listed frequencies are harmonic, at Γ and transverse, with each degenerate set given once. Stability away from Γ wasn't calculated.", "The remaining notes are on the crystal's structure and ground state.", "The gap of a halide in r²SCAN+rVV10 is typically 25 to 35% too narrow, by our tests."], "structure": {"cell": {"a": 6.504, "b": 10.339, "c": 7.876, "beta": 92.88}, "sites": [["Li", "2a", 0, 0, 0], ["Li", "2d", 0.5, 0, 0.5], ["Ga", "2e", 0.0242, 0.25, 0.539], ["Ga", "2e", 0.1361, 0.25, 0.254], ["Br", "2e", 0.6597, 0.25, 0.5697], ["Br", "2e", 0.8625, 0.25, 0.0388], ["Br", "4f", 0.1695, 0.0669, 0.6917], ["Br", "4f", 0.3425, 0.069, 0.1802]], "relaxed_in": "r²SCAN+rVV10", "starting_structure": "a calculated one from the Materials Project"}, "values": {"static_permittivity": 8.56, "electronic_permittivity": 3.57, "ionic_permittivity": 4.99, "refractive_index": 1.89, "principal_refractive_indices": [1.876, 1.887, 1.907], "birefringence": 0.031, "reflectance_below_the_gap": 0.095, "electronic_polarisability_Å3_per_formula_unit": 14.6, "static_permittivity_tensor": [[7.92, 0, -0.22], [0, 9.79, 0], [-0.22, 0, 7.98]], "electronic_permittivity_tensor": [[3.54, 0, -0.02], [0, 3.64, 0], [-0.02, 0, 3.54]], "born_charges_e": [{"site": "Li1", "mean": 1.25, "tensor": [[0.92, 0.21, -0.01], [0.22, 1.31, -0.02], [-0.04, 0.27, 1.53]]}, {"site": "Li2", "mean": 1.23, "tensor": [[1.39, 0.25, 0.16], [-0.15, 1.27, -0.03], [0.04, -0.04, 1.04]]}, {"site": "Ga1", "mean": 2.11, "tensor": [[2.15, 0, 0.1], [0, 2.42, 0], [0.11, 0, 1.76]]}, {"site": "Ga2", "mean": 1.96, "tensor": [[1.82, 0, 0.04], [0, 2.29, 0], [0.08, 0, 1.76]]}, {"site": "Br1", "mean": -1.12, "tensor": [[-1.87, 0, -0.01], [0, -0.94, 0], [0.2, 0, -0.56]]}, {"site": "Br2", "mean": -1.05, "tensor": [[-0.83, 0, -0.44], [0, -1.03, 0], [-0.53, 0, -1.28]]}, {"site": "Br3", "mean": -1.14, "tensor": [[-0.81, 0.17, 0.11], [0.3, -1.41, 0.55], [0.03, 0.6, -1.21]]}, {"site": "Br4", "mean": -1.05, "tensor": [[-0.98, 0.45, -0.03], [0.47, -1.24, -0.21], [0.04, -0.32, -0.92]]}], "infrared_active_frequencies_cm-1": [41, 50, 54, 64, 66, 72, 76, 76, 83, 89, 94, 96, 104, 105, 126, 139, 141, 161, 164, 172, 186, 187, 190, 195, 201, 220, 241, 242, 252, 275, 295, 296, 316], "permittivity_that_each_adds": [0.21, 0.02, 0.08, 0.11, 0.06, 0.02, 0.05, 0.11, 0.05, 0.03, 0.04, 0.1, 0.03, 0.02, 0.49, 0.13, 0.83, 0.07, 0.6, 0.16, 0.07, 0.05, 0.3, 0.45, 0.55, 0.21, 0.01, 0.01, 0.02, 0.09, 0.01, 0.02, 0.0], "other_optical_frequencies_cm-1": [43, 46, 56, 60, 61, 62, 63, 71, 73, 83, 86, 94, 98, 103, 109, 112, 119, 166, 198, 222, 232, 239, 257, 313], "highest_polar_longitudinal_frequency_cm-1": 317}, "ground_state": {"method": "r²SCAN+rVV10", "program": "dft", "energy_above_hull_meV_per_atom": 0, "magnetic_order": "none"}, "notes_on_the_results": {"notes": ["Of the 4.99 that the ions add to the mean permittivity, 0.83 comes from the vibration at 141 cm⁻¹ (kinetic energy 81% Li and 18% Br), 0.60 from that at 164 cm⁻¹ (72% Li and 23% Br) and 0.55 from that at 201 cm⁻¹ (63% Li, 25% Br and 11% Ga). The lowest vibration that adds 0.1 or more is at 41 cm⁻¹ (94% Br), and adds 0.21. The polar vibrations' mean frequency, weighted by what each adds and taken over inverse squares, is 110 cm⁻¹.", "The lowest optical vibration's kinetic energy is 94% Br, and the highest one's 79% Ga, 11% Li and 10% Br.", "The structure's symmetry forbids piezoelectricity."]}, "run_times": {"this_property": ["r²SCAN+rVV10 finite-difference Γ-point phonons with their ground state (20 atoms, 24 k-points): 2.5 min on 16 vCPUs (AMD EPYC).", "r²SCAN DFPT permittivity and Born charges with their ground state (20 atoms, 24 k-points, further k-points of its own for the field's response): 26 s on 16 vCPUs (AMD EPYC).", "Together these used 47 vCPU-minutes."]}}